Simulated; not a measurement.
{"formula": "Ag2ZnSiS4", "space_group": "Pc", "property": "Seebeck coefficient against doping and temperature", "of": {"carriers": "holes"}, "method": {"name": "Boltzmann equation at a constant relaxation time, on r²SCAN's bands with spin–orbit coupling", "program": "The DFT code and BoltzTraP2 26.3.1", "known_error": "In our only tests with gaps over 1 eV in r²SCAN, on three oxides and TiCoSb, whose gaps reach 2.2 eV, it fell short of all 14 measured coefficients, typically by a third."}, "notes": ["BoltzTraP2 interpolated the bands from 178 k-points that symmetry leaves distinct, and misses further points near the edges by about 3 meV.", "Each mass is that of one parabolic band with as many holes and the same conductivity or Seebeck coefficient.", "The values without an axis are for grains of all orientations side by side. In so low a symmetry the axes are the conductivity's principal ones, which are found anew at each doping and temperature.", "While one sign of carrier conducts, the coefficient depends on how the relaxation time changes with energy, and not on its length. The second set of values has scattering in proportion to the density of states, which in doped crystals missed measurements by more, nearly always falling short, and sometimes had the wrong sign.", "Doping only moves the Fermi level in the static crystal's bands, which is crude at 10²¹ per cm³. Phonon drag and polarons are left out, and whether the crystal can be so doped or so heated isn't calculated.", "The remaining notes are on the crystal's structure and ground state.", "r²SCAN puts Cu's and Ag's filled d levels too high, so such a compound's gap is typically 0.6 to 1.1 eV too narrow, and can close."], "values": {"net_doping_per_cm3": [1e+18, 1e+19, 1e+20, 1e+21], "seebeck_coefficient_microvolt_per_K": {"300 K": [517, 323, 165, 94], "600 K": [695, 498, 310, 162], "900 K": [780, 582, 387, 207]}, "seebeck_coefficient_with_scattering_by_density_of_states_microvolt_per_K": {"300 K": [433, 239, 64, -37], "600 K": [564, 366, 175, 20], "900 K": [650, 452, 256, 82]}, "seebeck_coefficient_by_axis_microvolt_per_K": {"best conducting": {"300 K": [519, 325, 166, 83], "600 K": [687, 490, 302, 150], "900 K": [768, 570, 374, 193]}, "second": {"300 K": [503, 309, 148, 111], "600 K": [702, 506, 327, 179], "900 K": [795, 597, 401, 216]}, "third": {"300 K": [534, 341, 183, 88], "600 K": [698, 500, 304, 158], "900 K": [780, 583, 388, 215]}}, "conductivity_over_relaxation_time_1e18_per_ohm_m_s": {"300 K": [0.023, 0.23, 1.9, 10], "600 K": [0.012, 0.12, 1.1, 8.0], "900 K": [0.0076, 0.076, 0.74, 6.3]}, "conductivity_over_relaxation_time_by_axis_1e18_per_ohm_m_s": {"best conducting": {"300 K": [0.029, 0.28, 2.4, 13], "600 K": [0.014, 0.14, 1.3, 9.4], "900 K": [0.0089, 0.089, 0.86, 7.2]}, "second": {"300 K": [0.024, 0.23, 1.9, 10], "600 K": [0.011, 0.11, 1.0, 8.3], "900 K": [0.0076, 0.076, 0.75, 6.7]}, "third": {"300 K": [0.017, 0.16, 1.5, 7.8], "600 K": [0.01, 0.1, 0.93, 6.2], "900 K": [0.0064, 0.064, 0.62, 5.1]}}, "fermi_level_below_the_valence_band_top_eV": {"300 K": [-0.09, -0.03, 0.05, 0.15], "600 K": [-0.27, -0.15, -0.03, 0.11], "900 K": [-0.5, -0.32, -0.14, 0.05]}, "conductivity_mass_in_electron_masses": {"300 K": [1.2, 1.2, 1.5, 2.7], "600 K": [2.4, 2.4, 2.6, 3.5], "900 K": [3.7, 3.7, 3.8, 4.4]}, "seebeck_mass_in_electron_masses": {"300 K": [1.2, 1.2, 1.5, 3.3], "600 K": [2.4, 2.4, 2.6, 3.4], "900 K": [3.1, 3.1, 3.1, 3.4]}, "highest_power_factor_over_relaxation_time_1e10_W_per_m_K2_s": {"300 K": 9.0, "600 K": 21, "900 K": 27}, "doping_at_that_power_factor_per_cm3": {"300 K": 1e+21, "600 K": 1e+21, "900 K": 1e+21}, "seebeck_coefficient_at_that_power_factor_microvolt_per_K": {"300 K": 94, "600 K": 162, "900 K": 207}, "with_a_coefficient_of_at_least_100_microvolt_per_K": {"highest_power_factor_over_relaxation_time_1e10_W_per_m_K2_s": {"300 K": 8.7}, "doping_at_that_power_factor_per_cm3": {"300 K": 8e+20}, "seebeck_coefficient_at_that_power_factor_microvolt_per_K": {"300 K": 101}}, "gap_of_these_bands_eV": 2.24}, "structure": {"cell": {"a": 6.427, "b": 6.551, "c": 10.162, "beta": 128.79}, "sites": [["Ag", "2a", 0, 0.1533, 0], ["Ag", "2a", 0.2337, 0.3202, 0.7472], ["Zn", "2a", 0.7421, 0.3143, 0.2419], ["Si", "2a", 0.4978, 0.1838, 0.4949], ["S", "2a", 0.1528, 0.1996, 0.4813], ["S", "2a", 0.4096, 0.3156, 0.2731], ["S", "2a", 0.6123, 0.1267, 0.0072], ["S", "2a", 0.8165, 0.3403, 0.7187]], "relaxed_in": "r²SCAN", "starting_structure": "a calculated one from the Materials Project"}, "ground_state": {"method": "r²SCAN", "program": "dft", "energy_above_hull_meV_per_atom": 0, "magnetic_order": "none"}, "notes_on_the_results": {"notes": ["The bands have a gap of 2.24 eV, against a gap of 2.25 eV without spin–orbit coupling.", "Within 0.3 eV of their top, the valence bands have maxima at the zone-boundary point k = (0, 0.5, 0) (one valley), at Γ (one valley, 0.10 eV lower), at Γ (one valley, 0.15 eV lower), at a point near k = (0, 0.28, 0.5) (2 valleys, 0.18 eV lower) and further off at other points. Here k is in the reciprocal axes of the conventional cell. Valleys with a barrier of under 15 meV between them count as one.", "The highest power factor is sought among the dopings of 10¹⁷ to 10²¹ per cm³ that give the coefficient the carriers' own sign, and leave the Fermi level within 0.5 eV of the gap. At 300, 600 and 900 K it is still rising at one of those limits. At 300 K its coefficient is under 100 μV/K in size, so the carriers' own conduction of heat would leave a poor thermoelectric."]}, "run_times": {"this_property": ["r²SCAN+SOC single point with band energies, 3 runs (16 atoms, 36 k-points): from 64 s (bands at 39 k-points) to 6.9 min (bands at 133 k-points) on 16 vCPUs, summing to 9.2 min.", "BoltzTraP2, band interpolation and Boltzmann transport (16 atoms, 22 bands, 178 irreducible k-points): 6 s on 4 vCPUs (AMD EPYC).", "BoltzTraP2, band interpolation and search for valleys (16 atoms, 22 bands, 178 irreducible k-points): 4 s on 4 vCPUs (AMD EPYC).", "Together these used 2.5 vCPU-hours."]}}